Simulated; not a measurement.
{"formula": "GdZnGe", "space_group": "P6_3/mmc", "property": "magnetic moments under pressure", "method": {"name": "r²SCAN, from cells of slightly less and more volume with the shape and atoms relaxed, at 0 K", "program": "dft", "known_error": "In our tests of r²SCAN on three strongly magnetic metals, the net moment's fall with pressure was within 12% of the measured one in two of them, but three times too small in YFe₂, and in 29 crystals whose d ln m/d ln V was 1 or more, another meta-GGA found no magnetic order in half, and typically differed by a factor of two in the rest."}, "notes": ["The remaining notes are on the crystal's structure and ground state.", "r²SCAN can choose the wrong magnetic order in a metal."], "values": {"log_moment_slope_with_log_volume": 0.02, "hydrostatic_bulk_modulus_GPa": 80.4}, "structure": {"cell": {"a": 4.216, "c": 16.045}, "sites": [["Gd", "2a", 0, 0, 0], ["Gd", "2b", 0, 0, 0.25], ["Zn", "4f", "1/3", "2/3", 0.1459], ["Ge", "4f", "1/3", "2/3", 0.6149]], "relaxed_in": "r²SCAN", "starting_structure": "a calculated one from the Materials Project"}, "ground_state": {"method": "r²SCAN", "program": "dft", "energy_above_hull_meV_per_atom": 0, "magnetic_order": "antiferromagnetic"}, "notes_on_the_results": {"notes": ["With 2% less and more volume (steps of 0.02 in ln V), and the shape and atoms relaxed, in the same magnetic order, the pressure changes by +1.67 and −1.54 GPa, which is a bulk modulus of 80.4 GPa. Each 1% of volume changes a by 0.24% and c by 0.52%.", "The integral of the spin density's size, which is 2.46 μB per atom, changes by −0.05% when squeezed and by +0.05% when stretched, so d ln m/d ln V is 0.02.", "The remaining notes are on the crystal's structure and ground state.", "An estimate puts this formula's other structure higher. It rests on a stored DFT result in the DFT code's r²SCAN."]}, "run_times": {"this_property": ["r²SCAN relaxation in a fixed cell, 6 runs (24 atoms, 180 k-points, spin-polarised): from 41 s (1 step) to 1.8 min (4 steps) on 16 vCPUs (AMD EPYC), summing to 8.2 min."]}}